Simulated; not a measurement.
{"formula": "Nb2CrMn3", "space_group": "R-3m", "property": "electric field gradients and quadrupole couplings", "method": {"name": "r²SCAN", "program": "dft", "known_error": "In our tests on 74 crystals, none a known magnet or with a U, 83 quadrupole couplings lay typically 10% from the measured ones, but small ones can be far off, and in four salts with nearly degenerate d orbitals Fe's Mössbauer splittings were mostly 1.6 to 3 times too large."}, "notes": ["The gradients are for atoms at rest. Vzz is the tensor's principal value of largest size. A coupling is the size of eQVzz/h, for the isotope's tabulated quadrupole moment Q (Stone, IAEA, INDC(NDS)-0833, 2021).", "The gradients are those of the magnetic state, whose order, uneven filling of the orbitals or slight distortion can give a site a gradient or an asymmetry that the structure's symmetry forbids. Where it makes a site's atoms differ, the largest is given. An NQR line leaves out the hyperfine field of that order, which would split it.", "The remaining notes are on the crystal's structure and ground state.", "r²SCAN puts the magnetic metals Cr, Fe and Co too low in energy beside many of their compounds, so one that has been made can seem unstable, most of all where that element is among its competing phases.", "r²SCAN can give a metal moments that are too large, or that the real one lacks, and can choose the wrong order."], "caution": "Some of these results are doubtful; see the notes after them.", "values": {"sites": {"Nb": {"Vzz_1e21_V_per_m2": -3.23, "asymmetry": 0.0, "Vzz_axis": "along c (towards a neighbouring Nb)", "isotope": "93Nb", "quadrupole_coupling_size_MHz": 25.0, "highest_NQR_line_MHz": 4.16}, "Cr": {"Vzz_1e21_V_per_m2": -1.68, "asymmetry": 0.0, "isotope": "53Cr", "quadrupole_coupling_size_MHz": 6.08, "highest_NQR_line_MHz": 3.04}, "Mn": {"Vzz_1e21_V_per_m2": -2.7, "asymmetry": 0.18, "isotope": "55Mn", "quadrupole_coupling_size_MHz": 21.6, "highest_NQR_line_MHz": 6.43}}}, "structure": {"cell": {"a": 5.013, "c": 11.71}, "sites": [["Nb", "6c", 0, 0, 0.3747], ["Cr", "3a", 0, 0, 0], ["Mn", "9d", 0.5, 0, 0.5]], "relaxed_in": "r²SCAN", "starting_structure": "a calculated one from the Alexandria database"}, "ground_state": {"method": "r²SCAN", "program": "dft", "energy_above_hull_meV_per_atom": 48, "magnetic_order": "ferrimagnetic"}, "notes_on_the_results": {"notes": ["By Löwdin's projections, Nb's d orbitals hold 4.38 electrons, and dxy + dx²−y² − (dxz + dyz)/2 − dz² is −0.07, with z along the axis of Vzz. These counts move charge from anions to cations, so they compare only between sites with like neighbours, and to about 0.03 electron. A positive imbalance makes Vzz more positive, but uneven p orbitals, which aren't counted, often outweigh it.", "At Cr and Mn, a coarser mesh of k-points may change the gradient by up to a quarter, or by 0.04 × 10²¹ V/m² where it is small."]}, "run_times": {"this_property": ["r²SCAN single point with electric field gradients, 2 runs (6 atoms, spin-polarised): 33 s (13×13×13 k-mesh) and 59 s (17×17×17 k-mesh) on 16 vCPUs (AMD EPYC).", "r²SCAN single point (6 atoms, 10×10×10 k-mesh, spin-polarised): 45 s on 4 vCPUs (AMD EPYC).", "Together these used 28 vCPU-minutes."]}}